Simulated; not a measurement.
{"formula": "Sr2CdWO6", "space_group": "Fm-3m", "property": "orbital make-up of the electronic states", "method": {"name": "r²SCAN, with Löwdin's projections of the states", "program": "our DFT code", "known_error": "In our tests on 61 crystals, our DFT code and VASP agreed within 0.05 eV on a centre and 1 point on a share nine times in ten, but another choice of orbitals often changes a share by 10 to 60% of itself, and typically moves a centre by 0.1 eV, or by 0.3 for an early metal's d and 0.7 for a metal's p."}, "notes": ["Our DFT code projects the states on free atoms' orbitals, made orthogonal by Löwdin's method, and our own script averages over energy, so counts and shares are approximate.", "A shell's centre is the mean energy of the middle 80% of its filled states, over all its element's atoms, and its marks are the means around their 10% and 90% points. Its count includes its share of the bonds, so a formally empty shell has one too.", "What a shell has below the lowest energy that is counted, as in the 2s bands of N, O and F, is left out, so its count can be short.", "In our tests against measurement (in arXiv:1505.05245 and arXiv:2007.11150), r²SCAN put the d states of Zn and Cd 1.6 to 3.2 eV too high.", "Energies are from the valence-band top, and states are counted down to −12 eV, or −17 for Cd 4d. A shell may have gaps between its marks, so its centre is a mean and needn't be a level. Weight in a distant band can pull a mark far out, and the centre too.", "The shares of the highest filled and the lowest empty state are means over any states that are degenerate with them. Those within 0.3 eV can differ, since a flatter band nearby can outweigh that state.", "The rest of the states lies in shells that aren't named, such as most elements' outer s, or in no orbital, as between the atoms. Most metals' empty p shells aren't projected on, so their neighbours' counts and shares take in part of that weight.", "The empty d shell of Sr is projected on for the shares, and not for the counts.", "The d shell of Sr is wide enough to take in part of the neighbours' states, so its weight in the filled states can be too high.", "These states are calculated without spin–orbit coupling, which would split W 5d.", "The remaining notes are on the crystal's structure and ground state.", "A real form can lie above another if it is made at high pressure or temperature. DFT can also misrank two forms, as r²SCAN puts rutile above anatase, and hcp Co above bcc.", "In a wide-gap oxide of Ti, V, Nb, Ta, Mo or W, the gap in r²SCAN is typically 0 to 15% below the measured edge of absorption, by our tests.", "With spin–orbit coupling a gap in r²SCAN is usually too narrow, so it needn't be nearer the real one than the gap without."], "caution": "The crystal's structure or ground state is in some doubt; see the notes after the results.", "structure": {"cell": {"a": 8.227}, "sites": [["Sr", "8c", 0.25, 0.25, 0.25], ["Cd", "4a", 0, 0, 0], ["W", "4b", 0.5, 0.5, 0.5], ["O", "24e", 0.2682, 0, 0]], "relaxed_in": "r²SCAN", "starting_structure": "a calculated one from the Materials Project"}, "values": {"filled_shells": {"Cd 4d": {"electrons_per_atom": 9.9, "centre_eV": -6.08, "lower_mark_eV": -6.8, "upper_mark_eV": -2.9}, "W 5d": {"electrons_per_atom": 3.0, "centre_eV": -4.42, "lower_mark_eV": -5.8, "upper_mark_eV": -3.4}, "O 2p": {"electrons_per_atom": 5.1, "centre_eV": -2.27, "lower_mark_eV": -5.1, "upper_mark_eV": -0.6}}, "shares_within_0.3_eV_of_the_valence_band_top_percent": {"O 2p": 84, "Cd 4d": 13, "the rest": 3}, "shares_within_0.3_eV_of_the_conduction_band_bottom_percent": {"W 5d": 61, "O 2p": 22, "Sr 4d": 9, "the rest": 8}, "shares_of_the_highest_filled_state_percent": {"O 2p": 83, "Cd 4d": 14, "the rest": 2}, "shares_of_the_lowest_empty_state_percent": {"W 5d": 64, "Sr 4d": 15, "O 2p": 15, "Cd 4d": 1, "the rest": 5}}, "ground_state": {"method": "r²SCAN", "program": "our DFT code", "energy_above_hull_meV_per_atom": 69, "magnetic_order": "none"}, "notes_on_the_results": {"notes": ["The remaining notes are on the crystal's structure and ground state.", "The crystal lies 69 meV per atom above another structure of this formula, one from the Materials Project in space group P2_1/c."]}, "run_times": {"this_property": ["Our DFT code, r²SCAN single point with density of states, 2 runs (10 atoms, 6×6×6 k-mesh, 12×12×12 k-mesh for the density of states): 7 to 8 s each on 16 vCPUs (AMD EPYC).", "Of these, the runs added for the analysis of the shells (methods run: r²SCAN) used 1.9 vCPU-minutes.", "Of these, the runs added for the analysis of the band edges (methods run: r²SCAN) used 2.1 vCPU-minutes.", "A calculation may also rest on runs that weren't added for it."]}}